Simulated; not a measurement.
{"formula": "Hf5Zr5Sb6", "space_group": "Amm2", "property": "Bader charges", "method": {"name": "r²SCAN, with Bader's analysis of the density", "program": "our DFT code", "known_error": "In our tests on over 100 crystals, our DFT code's and VASP's mean charges of an element differed by 0.01 e in the median, and by about 0.3 e at most, in perchlorates, where our DFT code's match a calculation with all the electrons."}, "notes": ["Sites are numbered by element in the order of the structure's list, and are given only where an element's atoms differ by 0.05 e or more.", "A Bader charge is not an oxidation state: in a salt it's usually smaller, and in an alloy it also counts how the atoms share the space.", "Our own script averages the atoms' charges, and gives any maximum of the density on a bond between two like atoms of a non-metal or metalloid to those atoms.", "Electrons between the atoms, as in an electride, count as an atom's unless the density has a maximum there.", "The values leave out spin–orbit coupling."], "caution": "The crystal's structure or ground state is in some doubt; see the notes after the results.", "structure": {"cell": {"a": 5.722, "b": 14.609, "c": 8.471}, "sites": [["Hf", "2a", 0, 0, 0], ["Hf", "8f", 0.25, 0.1669, 0.2447], ["Zr", "2b", 0.5, 0, 0.4866], ["Zr", "4d", 0, 0.1267, 0.6182], ["Zr", "4e", 0.5, 0.1272, 0.8727], ["Sb", "2a", 0, 0, 0.3559], ["Sb", "2b", 0.5, 0, 0.1323], ["Sb", "4d", 0, 0.1934, 0.939], ["Sb", "4e", 0.5, 0.1935, 0.5512]], "relaxed_in": "r²SCAN", "starting_structure": "a calculated one from the Alexandria database"}, "values": {"mean_charges_e": {"Hf": 0.97, "Zr": 1.11, "Sb": -1.73}, "charges_of_unlike_sites_e": {"Hf1": 1.05, "Hf2": 0.95}, "mean_basin_volumes_Å3": {"Hf": 17.0, "Zr": 18.9, "Sb": 29.1}}, "ground_state": {"method": "r²SCAN", "program": "our DFT code", "energy_above_hull_meV_per_atom": 49, "magnetic_order": "ferromagnetic", "kind_of_order_is_decided_in_this_method": false}, "notes_on_the_results": {"notes": ["The remaining notes are on the crystal's structure and ground state.", "The magnetic order is undecided, since the lowest states are too close to rank with confidence. DFT often gives a metal weak moments that the real one lacks, so this one's may not be real."]}, "run_times": {"this_property": ["Our DFT code, r²SCAN single point with Bader charges (16 atoms, 324 k-points, spin-polarised): 5.2 min on 16 vCPUs (Intel Xeon)."]}}